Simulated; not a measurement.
{"formula": "Pt2SbSe3", "space_group": "P-3m1", "property": "orbital make-up of the electronic states", "method": {"name": "r²SCAN, with Löwdin's projections of the states", "program": "our DFT code", "known_error": "In our tests on 61 crystals, our DFT code and VASP agreed within 0.05 eV on a centre and 1 point on a share nine times in ten, but another choice of orbitals often changes a share by 10 to 60% of itself, and typically moves a centre by 0.1 eV, or by 0.3 for an early metal's d and 0.7 for a metal's p."}, "notes": ["Our DFT code projects the states on free atoms' orbitals, made orthogonal by Löwdin's method, and our own script averages over energy, so counts and shares are approximate.", "A shell's centre is the mean energy of the middle 80% of its filled states, over all its element's atoms, and its marks are the means around their 10% and 90% points. Its count includes its share of the bonds, so a formally empty shell has one too.", "Energies are from the Fermi level, and states are counted down to −12 eV, or −17 for Sb 5s, Sb 5p and Se 4p. A shell may have gaps between its marks, so its centre is a mean and needn't be a level. Weight in a distant band can pull a mark far out, and the centre too.", "Densities of states are of both spins, and are converged to about 5%, except beside narrow peaks and in dips. Those at the Fermi level are averaged over about 0.1 eV, so beside a steep edge they take in its tail.", "The rest of the states lies in shells that aren't named, such as most elements' outer s, or in no orbital, as between the atoms. Most metals' empty p shells aren't projected on, so their neighbours' counts and shares take in part of that weight.", "These states are calculated without spin–orbit coupling, which would split Pt 5d, Sb 5p and Se 4p."], "structure": {"cell": {"a": 7.684, "c": 5.052}, "sites": [["Pt", "1a", 0, 0, 0], ["Pt", "3e", 0.5, 0, 0], ["Sb", "2d", "1/3", "2/3", 0.3152], ["Se", "6i", 0.1722, 0.8278, 0.7588]], "relaxed_in": "r²SCAN", "starting_structure": "a calculated one from the Alexandria database"}, "values": {"filled_shells": {"Pt 5d": {"electrons_per_atom": 8.7, "centre_eV": -4.04, "lower_mark_eV": -6.1, "upper_mark_eV": -2.1}, "Sb 5s": {"electrons_per_atom": 1.8, "centre_eV": -9.17, "lower_mark_eV": -10.4, "upper_mark_eV": -3.1}, "Sb 5p": {"electrons_per_atom": 3.1, "centre_eV": -3.18, "lower_mark_eV": -7.3, "upper_mark_eV": -0.3}, "Se 4p": {"electrons_per_atom": 4.3, "centre_eV": -4.13, "lower_mark_eV": -6.6, "upper_mark_eV": -1.4}}, "states_at_the_fermi_level_per_eV_per_atom": 0.31, "mean_states_per_eV_per_atom_in_ranges_from_the_fermi_level": {"−1.5 to 0 eV": 0.34, "−0.3 to 0 eV": 0.42, "0 to 0.3 eV": 0.32, "0 to 1.5 eV": 0.43}, "shares_at_the_fermi_level_percent": {"Sb 5p": 39, "Se 4p": 33, "Pt 5d": 19, "Sb 5s": 2, "the rest": 9}, "states_at_the_fermi_level_per_eV_per_atom_of_its_element": {"Pt 5d": 0.17, "Sb 5s": 0.028, "Sb 5p": 0.72, "Se 4p": 0.2}}, "ground_state": {"method": "r²SCAN", "program": "our DFT code", "energy_above_hull_meV_per_atom": 89, "magnetic_order": "none"}, "notes_on_the_results": {"notes": ["Within 1.5 eV of the Fermi level the density of states, per eV and atom and averaged over about 0.1 eV, is highest (0.65) at +1.45 eV. Within 1.5 eV of the Fermi level it is lowest (0.048) at −0.90 eV."]}, "run_times": {"this_property": ["Our DFT code, r²SCAN single point with density of states (12 atoms, 252 k-points, 1,300-point k-mesh for the density of states): 25 s on 16 vCPUs (Intel Xeon)."]}}